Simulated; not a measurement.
{"formula": "WRhPt6", "space_group": "I4/mmm", "property": "orbital make-up of the electronic states", "method": {"name": "r²SCAN, with Löwdin's projections of the states", "program": "our DFT code", "known_error": "In our tests on 61 crystals, our DFT code and VASP agreed within 0.05 eV on a centre and 1 point on a share nine times in ten, but another choice of orbitals often changes a share by 10 to 60% of itself, and typically moves a centre by 0.1 eV, or by 0.3 for an early metal's d and 0.7 for a metal's p."}, "notes": ["Our DFT code projects the states on free atoms' orbitals, made orthogonal by Löwdin's method, and our own script averages over energy, so counts and shares are approximate.", "A shell's centre is the mean energy of the middle 80% of its filled states, over all its element's atoms, and its marks are the means around their 10% and 90% points. Its count includes its share of the bonds, so a formally empty shell has one too.", "Energies are from the Fermi level, and states are counted down to −12 eV, or −17 for W 5d. A shell may have gaps between its marks, so its centre is a mean and needn't be a level. Weight in a distant band can pull a mark far out, and the centre too.", "Densities of states are of both spins, and are converged to about 5%, except beside narrow peaks and in dips. Those at the Fermi level are averaged over about 0.1 eV, so beside a steep edge they take in its tail.", "The rest of the states lies in shells that aren't named, such as most elements' outer s, or in no orbital, as between the atoms. Most metals' empty p shells aren't projected on, so their neighbours' counts and shares take in part of that weight.", "These states are calculated without spin–orbit coupling, which would split Pt 5d and W 5d."], "structure": {"cell": {"a": 3.933, "c": 15.628}, "sites": [["W", "2a", 0, 0, 0], ["Rh", "2b", 0, 0, 0.5], ["Pt", "4e", 0, 0, 0.2535], ["Pt", "8g", 0, 0.5, 0.1183]], "relaxed_in": "r²SCAN", "starting_structure": "a calculated one from the Alexandria database"}, "values": {"filled_shells": {"W 5d": {"electrons_per_atom": 4.7, "centre_eV": -4.25, "lower_mark_eV": -6.8, "upper_mark_eV": -1.3}, "Rh 4d": {"electrons_per_atom": 8.2, "centre_eV": -3.46, "lower_mark_eV": -6.5, "upper_mark_eV": -1.0}, "Pt 5d": {"electrons_per_atom": 8.9, "centre_eV": -3.75, "lower_mark_eV": -6.4, "upper_mark_eV": -1.0}}, "states_at_the_fermi_level_per_eV_per_atom": 1.1, "mean_states_per_eV_per_atom_in_ranges_from_the_fermi_level": {"−1.5 to 0 eV": 0.92, "−0.3 to 0 eV": 0.86, "0 to 0.3 eV": 0.97, "0 to 1.5 eV": 0.8}, "shares_at_the_fermi_level_percent": {"Pt 5d": 63, "Rh 4d": 19, "W 5d": 11, "the rest": 7}, "states_at_the_fermi_level_per_eV_per_atom_of_its_element": {"W 5d": 0.99, "Rh 4d": 1.68, "Pt 5d": 0.91}}, "ground_state": {"method": "r²SCAN", "program": "our DFT code", "energy_above_hull_meV_per_atom": 37, "magnetic_order": "none"}, "notes_on_the_results": {"notes": ["Within 1.5 eV of the Fermi level the density of states, per eV and atom and averaged over about 0.1 eV, is highest (1.27) at −0.95 eV. Within 1.5 eV of the Fermi level it is lowest (0.53) at the upper end of that range."]}, "run_times": {"this_property": ["Our DFT code, r²SCAN single point with density of states (8 atoms, 9×9×9 k-mesh, 17×17×17 k-mesh for the density of states): 22 s on 16 vCPUs (AMD EPYC)."]}}